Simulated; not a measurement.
{"formula": "Ca2Pt2Ga", "space_group": "C2/c", "property": "Seebeck coefficient against doping and temperature", "of": {"carriers": "holes"}, "method": {"name": "Boltzmann equation at a constant relaxation time, on r²SCAN's bands with spin–orbit coupling", "program": "The DFT code and BoltzTraP2 26.3.1", "known_error": "In our tests on six undoped semimetals at 300 K, it had the wrong sign in four, and missed the measured coefficients by 9 to 177 μV/K. In later tests with the DFT code on ScAs and WSi₂, whose bands overlap by over 1 eV, it had the right signs, and missed their small coefficients by up to 7 μV/K. Our only test on a doped crystal whose bands overlap by over 0.1 eV in r²SCAN was Cu₃SbSe₄, which is really a semiconductor, and there it missed measured coefficients by up to 340 μV/K."}, "notes": ["BoltzTraP2 interpolated the bands from 732 k-points that symmetry leaves distinct, and misses further points near the edges by about 13 meV.", "Each mass is that of one parabolic band with as many holes and the same conductivity or Seebeck coefficient. Those are of the holes alone, and count the undoped crystal's own among them.", "The values without an axis are for grains of all orientations side by side. In so low a symmetry the axes are the conductivity's principal ones, which are found anew at each doping and temperature.", "While one sign of carrier conducts, the coefficient depends on how the relaxation time changes with energy, and not on its length. The second set of values has scattering in proportion to the density of states, which in doped crystals missed measurements by more, nearly always falling short, and sometimes had the wrong sign. Among undoped semimetals it had the measured sign in CoSi, NbP, NbAs, TaAs and ScAs, but on r²SCAN's bands not in Fe₂VAl.", "Doping only moves the Fermi level in the static crystal's bands, which is crude at 10²¹ per cm³. Phonon drag and polarons are left out, and whether the crystal can be so doped or so heated isn't calculated."], "caution": "Some of these results are doubtful; see the notes after them.", "structure": {"cell": {"a": 9.816, "b": 5.656, "c": 7.786, "beta": 102.49}, "sites": [["Ca", "8f", 0.1499, 0.1365, 0.1496], ["Pt", "8f", 0.1303, 0.3658, 0.5031], ["Ga", "4e", 0, 0.6264, 0.25]], "relaxed_in": "r²SCAN", "starting_structure": "a calculated one from the Materials Project"}, "values": {"seebeck_coefficient_microvolt_per_K": null}, "ground_state": {"method": "r²SCAN", "program": "dft", "energy_above_hull_meV_per_atom": 0, "magnetic_order": "none"}, "notes_on_the_results": {"notes": ["The interpolation misses further points near the edges by about 13 meV, which is more than our check allows. So the figures are only a guide, and aren't counted as this crystal's values.", "The undoped crystal's own electrons and holes change the coefficient by 10 μV/K or more up to 10²¹ per cm³ at 300 K, up to 10²¹ at 600 K and up to 10²¹ at 900 K, and the second set's often at heavier doping and lower temperature too. Those values hang on the overlap, and on giving electrons and holes the same relaxation time.", "The bands have an overlap of 0.52 eV, against an overlap of 0.58 eV without spin–orbit coupling. A narrow gap or an overlap can change much with the method, and these results with it.", "Within 0.3 eV of their top, the valence bands have maxima at a point near k = (0.05, 0, 0.08) (2 valleys), at the zone-boundary point k = (0, 0, 0.5) (one valley, 0.02 eV lower), at a point near k = (0.31, 0, 0.29) (2 valleys, 0.05 eV lower), at the zone-boundary point k = (1, 0, −0.5) (one valley, 0.12 eV lower) and further off at other points. Here k is in the reciprocal axes of the conventional cell. Valleys with a barrier of under 15 meV between them count as one.", "If the real crystal has a gap, even HSE06 may leave it too narrow or closed, since the structure was relaxed without one, which can move the bonds that set it.", "The undoped values hang on the overlap, and the coefficient above all on the assumption that electrons and holes have the same relaxation time. At 300, 600 and 900 K the two sets disagree even in its sign, so the bands alone don't settle it.", "The highest power factor is sought among the dopings of 10¹⁷ to 10²¹ per cm³ that give the coefficient the carriers' own sign, and leave the Fermi level within 0.5 eV of the overlap. At 600 and 900 K it is still rising at one of those limits. At 300, 600 and 900 K its coefficient is under 100 μV/K in size, so the carriers' own conduction of heat would leave a poor thermoelectric."]}, "run_times": {"this_property": ["r²SCAN+SOC single point with band energies, 6 runs (10 atoms, 240 k-points): from 41 s (bands at 58 k-points) to 66 s (bands at 149 k-points) on 16 vCPUs (AMD EPYC), summing to 5.5 min.", "BoltzTraP2, band interpolation and Boltzmann transport (10 atoms, 10 bands, 732 irreducible k-points): 39 s on 4 vCPUs (AMD EPYC).", "BoltzTraP2, band interpolation and search for valleys (10 atoms, 10 bands, 732 irreducible k-points): 26 s on 4 vCPUs (AMD EPYC).", "Together these used 93 vCPU-minutes."]}}